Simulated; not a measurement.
{"formula": "CeRu4Sn6", "space_group": "I-42m", "property": "relaxed structure and formation energy", "method": {"name": "r²SCAN", "program": "dft", "known_error": "On alloys and other crystals with few anions or none in our tests, it missed measured formation enthalpies by 0.05 eV per atom and volumes by 1.5% on average."}, "notes": ["A learned potential took the relaxation's first steps, and DFT finished it. No distortion of lower symmetry was looked for, except any that an order of spins or orbitals brings, so the crystal may be unstable against one.", "The values with spin–orbit coupling rest on a further run, with no atom moved and the spins started along c. All the others leave it out.", "The hull is built from a list of measured and predicted phases of these elements, in the same method. Most of those were relaxed by a learned potential and then loosely by DFT, which in a few left the potential's cell as it was.", "In our tests the cohesive energies of 22 transition metals missed by 0.4 eV per atom on average, and a compound carries its elements' errors in proportion.", "A label such as Sn1 counts that element's sites, in the structure's order.", "The formation energy is relative to fcc Ce, hcp Ru and grey Sn.", "Our list of phases has no other structure of this formula, so none was compared.", "r²SCAN leaves the 4f electron of trivalent Ce at the Fermi level, which can make an insulator a metal. A partly filled 4f shell has several states in r²SCAN, and a calculation can end in one that is up to 0.1 eV per atom above the lowest. r²SCAN puts grey tin, the reference for Sn, about 0.1 eV per atom too far below white tin, the metal (against the real difference in Mehl et al., arXiv:2010.07168). So a metal's formation energy can be about 0.1 eV too high for each Sn atom, as our fit to measured intermetallics also finds, with a wide scatter. That changes its energy above the hull only where elemental Sn is a competing phase.", "r²SCAN can give a metal moments that are too large, or that the real one lacks, and can choose the wrong order.", "The moment on Ce is the spin alone, without the orbital moment, which opposes the spin and is usually larger."], "caution": "Some of these results are doubtful; see the notes after them.", "values": {"formation_energy_eV_per_atom": -0.356, "energy_above_hull_meV_per_atom": 0, "cohesive_energy_eV_per_atom": 4.79, "band_gap_eV": 0.0, "states_at_fermi_level_per_eV_per_atom": 0.46, "unenhanced_sommerfeld_coefficient_mJ_per_K2_per_mol_of_atoms": 1.07, "density_g_per_cm3": 8.96, "volume_Å3_per_atom": 21.16, "magnetic_order": "antiferromagnetic", "kind_of_order_is_decided_in_this_method": true, "net_moment_μB_per_formula_unit": 0.0, "formation_energy_with_spin_orbit_eV_per_atom": -0.355, "band_gap_with_spin_orbit_eV": 0.0, "states_at_fermi_level_with_spin_orbit_per_eV_per_atom": 0.44, "dimensions_of_bonding": 3, "is_polar": false, "nearest_neighbours_Å": {"Ru–Sn": 2.59, "Ce–Ru": 3.26}, "neighbours": {"Ce": "4 Ru at 3.26 Å and 12 Sn (4 at 3.37, 4 at 3.45 and 4 at 3.74 Å)", "Ru": "6 Sn at 2.59 to 2.76 Å, 2 Ru at 2.85 Å and 1 Ce at 3.26 Å", "Sn1": "4 Ru at 2.66 Å, 4 Sn at 3.24 Å and 2 Ce at 3.45 Å", "Sn2": "4 Ru (1 at 2.59, 2 at 2.71 and 1 at 2.76 Å), 3 Sn (2 at 3.24 and 1 at 3.42 Å) and 2 Ce at 3.37 and 3.74 Å [4 more Sn at 3.71 Å]"}, "lowest_mixture_of_other_formulas": [{"formula": "Ru2Sn3", "space_group": "P-4c2", "share_of_atoms": 0.455, "formation_energy_eV_per_atom": -0.151, "structure_is_from": "the Materials Project"}, {"formula": "CeRuSn3", "space_group": "Pm-3n", "share_of_atoms": 0.455, "formation_energy_eV_per_atom": -0.526, "structure_is_from": "the Materials Project"}, {"formula": "Ru", "share_of_atoms": 0.091}], "energy_above_that_mixture_meV_per_atom": -49}, "structure": {"cell": {"a": 6.892, "c": 9.803}, "sites": [["Ce", "2a", 0, 0, 0], ["Ru", "8i", 0.1747, 0.1747, 0.4223], ["Sn", "4c", 0, 0.5, 0], ["Sn", "8i", 0.1755, 0.1755, 0.7042]], "relaxed_in": "r²SCAN", "before_relaxation": {"source": "a calculated one from the Materials Project", "space_group": "I-42m", "cell": {"a": 6.898, "c": 9.81}, "sites": [["Ce", "2a", 0, 0, 0], ["Ru", "8i", 0.1752, 0.1752, 0.4223], ["Sn", "4c", 0, 0.5, 0], ["Sn", "8i", 0.1749, 0.1749, 0.7044]]}}, "measured": ["Measurements find no magnetic order, down to 0.05 K, by muon spin relaxation (quoted by Sundermann et al., arXiv:1508.07129, 2015).", "The measured effective moment of the f ion is 2.41 μB, fitted above 50 K, from a Curie–Weiss fit, on a polycrystal (Brüning et al., arXiv:1005.4912, 2010)."], "notes_on_the_results": {"notes": ["The states at the Fermi level are averaged over about 0.1 eV. Its bands overlap so little that this average may be what gives it most of them, so they and the Sommerfeld coefficient are only rough.", "The relaxed crystal is itself among the listed phases, one from the Materials Project, and the Materials Project or the COD lists a sample in its space group.", "Any gap is under 0.05 eV, as the valence and conduction bands touch or nearly do."]}, "run_times": {"relaxation_and_ground_state": ["r²SCAN single point, 4 runs (11 atoms): from 45 s (200 k-points, light settings) to 6.3 min (6×6×6 k-mesh, spin-polarised, light settings) on 4 vCPUs (AMD EPYC), summing to 17 min.", "r²SCAN single point, 6 runs (spin-polarised): from 98 s (11 atoms, 7×7×7 k-mesh) to 5.5 min (22 atoms, 108 k-points, light settings) on 16 vCPUs (AMD EPYC), summing to 15 min.", "r²SCAN relaxation (11 atoms, 200 k-points, spin-polarised, 4 steps): 2.4 min on 16 vCPUs (AMD EPYC).", "r²SCAN single point with band energies (22 atoms, 200 k-points, bands at 80 k-points, spin-polarised): 3.9 min on 16 vCPUs (AMD EPYC).", "r²SCAN single point with density of states (22 atoms, 75 k-points, 600-point k-mesh for the density of states, spin-polarised): 2.7 min on 16 vCPUs (AMD EPYC).", "r²SCAN+SOC single point with density of states (22 atoms, 75 k-points, 600-point k-mesh for the density of states): 50 min on 16 vCPUs (AMD EPYC).", "Together these used 21 vCPU-hours."]}}